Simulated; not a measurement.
{"material": "amorphous Hf₃₅Al₃₃Si₃₂ oxide", "family": "amorphous high-κ oxides", "design": {"base": "Al", "second": "Hf", "second_percent": 35, "third": "Si", "third_percent": 32, "fourth": null, "fourth_percent": 0, "nitrogen": 0}, "nominal_atomic_percent": {"Al": 11.64, "Hf": 12.35, "O": 64.73, "Si": 11.29}, "method": "One cell of this glass, which learned potentials quenched from the melt and DFT then relaxed. One cell's values scatter about the glass's. Springs kept the hot anions from pairing. So fast a quench leaves more disorder than a real glass has, and the composition may really crystallise or unmix. VASP then calculated the cells in r²SCAN+rVV10 at one k-point, without spin. A cell counts as relaxed if no force is over 0.15 eV/Å. A learned potential proposes how the ions follow a strain or a field, and directions in which it slides are pinned. That can leave one cell's modulus a fifth too high. The moduli are Voigt's averages, an upper bound. Neighbours are counted within 1.32 times the cation's usual distance to its three nearest anions, and their means are over the cations. The mean bond length averages each kind of bond's median. The formation energy is from the elements' crystals and molecules, whose runs had their own cutoff and k-meshes, with no correction. The electrons' responses are plain r²SCAN's. The spectrum is of independent electrons on a finer mesh, with the empty bands raised by HSE06's shift. Tauc's line is fitted where α is 30,000 to 200,000 per cm, and no gap is given where it ends well below the cells' lowest transitions. The index is at 633 nm, from ε∞ in a finite field, with that spectrum's dispersion.", "check_against_measurements": {"summary": "Against measurements on dense films and bulk glasses of oxides and oxynitrides, this method's mean error, and its root-mean-square error in a change, were: density 1% low and 5% (45 cases); Young's modulus 18% low and 21% (29 cases); index 1% high and 3% (34 cases); dielectric constant κ 3% low and 37% (76 cases); Tauc gap 13% low and 23% (31 cases, and 1 with no value). Over amorphous materials of all sorts, they were 1% high and 2% for 50 bond lengths, and 1% high and 13% for 53 coordination numbers. No formation energy or thermal conductivity was compared.", "properties": {"density": {"bar": "met", "least_change_taken_as_resolved": "12%"}, "Young's modulus": {"bar": "missed, with an error in a change of 21% (23% among films), against a bar of 11% and 64% for predicting no change", "least_change_taken_as_resolved": "26%"}, "refractive index": {"bar": "missed, with an error in a change of 4.1% among films, against a bar of 3.5% and 19% for predicting no change", "least_change_taken_as_resolved": "7%"}, "dielectric constant κ": {"bar": "missed, with an error in a change of 37% (45% among films), against a bar of 15% and 90% for predicting no change", "least_change_taken_as_resolved": "57%"}, "Tauc gap": {"bar": "missed, with an error in a change of 23%, against a bar of 9% and 39% for predicting no change", "least_change_taken_as_resolved": "26%"}, "mean bond length": {"bar": "missed, with an error in a change of 2.7% among films, against a bar of 2% and 22% for predicting no change", "least_change_taken_as_resolved": "4%"}, "mean coordination number": {"bar": "missed, with an error in a change of 13% (15% among films), against a bar of 10% and 69% for predicting no change", "least_change_taken_as_resolved": "17%"}}}, "atoms_in_the_cell": {"Al": 12, "Hf": 13, "O": 66, "Si": 11}, "density_g_per_cm3": 5.391, "youngs_modulus_gpa": 120.742, "mean_coordination": 5.0, "mean_bond_length_angstrom": 1.894, "formation_energy_ev_per_atom": -3.291, "static_dielectric_constant": 10.214, "refractive_index": 1.788, "tauc_gap_ev": 5.979, "bulk_modulus_gpa": 101.4, "shear_modulus_gpa": 46.384, "electronic_dielectric_constant": 3.132, "hse06_gap_between_levels_at_gamma_ev": 5.67, "failures": [], "structure_from_the_learned_potential": {"cubic_cell_side_angstrom": 10.748, "positions_angstrom": {"Al": [[6.572, 0.35, 9.162], [5.922, 8.483, 3.321], [4.461, 7.323, 5.793], [5.273, 6.341, 8.561], [9.455, 2.398, 9.261], [6.822, 10.421, 5.435], [7.194, 7.221, 6.055], [7.979, 2.278, 4.36], [9.139, 1.084, 6.607], [9.062, 9.006, 2.451], [7.52, 4.921, 1.246], [1.149, 3.981, 0.168]], "Hf": [[4.343, 1.459, 7.3], [4.998, 1.344, 3.84], [8.644, 9.261, 8.029], [5.584, 4.894, 4.273], [8.045, 1.431, 1.331], [2.438, 4.034, 3.05], [9.949, 6.811, 0.535], [1.867, 7.14, 9.812], [10.29, 6.887, 4.44], [7.697, 4.036, 6.866], [10.616, 10.242, 0.194], [1.248, 2.847, 8.045], [6.895, 8.24, 0.363]], "O": [[3.676, 5.733, 2.941], [6.796, 0.58, 0.18], [2.559, 8.012, 2.769], [3.849, 5.643, 5.661], [3.223, 6.769, 0.458], [0.58, 3.426, 1.753], [10.179, 9.828, 9.121], [0.248, 4.997, 3.694], [9.071, 2.915, 3.053], [1.705, 2.41, 3.844], [6.673, 5.478, 6.011], [2.895, 3.684, 1.174], [6.843, 1.628, 2.994], [1.718, 0.194, 0.673], [0.099, 6.817, 6.379], [5.531, 7.371, 7.161], [4.054, 0.787, 2.187], [9.523, 1.338, 10.625], [2.922, 8.545, 8.833], [5.792, 2.038, 8.823], [6.628, 3.294, 4.962], [7.221, 9.341, 9.451], [10.103, 7.485, 2.428], [5.734, 10.049, 4.05], [9.39, 10.676, 1.917], [2.443, 3.629, 9.607], [2.459, 1.371, 7.893], [7.885, 0.467, 7.852], [8.251, 0.62, 5.038], [4.971, 10.355, 8.503], [3.327, 1.125, 5.357], [1.836, 4.297, 6.837], [4.233, 3.325, 3.74], [5.768, 7.246, 4.561], [0.9, 5.69, 0.339], [0.928, 8.672, 4.828], [3.453, 8.582, 5.239], [7.347, 8.67, 2.346], [6.385, 4.897, 8.643], [3.578, 5.787, 8.283], [8.492, 6.729, 4.854], [0.765, 8.291, 0.193], [4.093, 9.782, 0.152], [5.057, 3.908, 10.42], [2.272, 10.422, 3.586], [6.556, 5.107, 2.634], [7.37, 3.394, 0.327], [5.086, 7.826, 1.905], [7.341, 9.007, 6.251], [3.753, 1.575, 10.527], [0.47, 0.578, 5.053], [9.273, 5.039, 1.62], [8.988, 8.652, 0.496], [8.876, 2.74, 5.899], [7.703, 6.42, 0.247], [7.941, 3.079, 8.726], [4.305, 3.45, 7.056], [10.285, 1.795, 7.81], [5.716, 0.962, 5.908], [9.41, 4.86, 7.371], [0.025, 3.479, 9.648], [5.27, 7.765, 9.734], [8.478, 7.237, 7.587], [9.44, 9.151, 4.175], [10.611, 6.701, 9.022], [9.898, 10.065, 6.585]], "Si": [[3.334, 0.356, 0.781], [10.133, 4.06, 2.628], [9.896, 6.368, 7.592], [3.374, 4.778, 6.989], [10.512, 9.854, 5.124], [2.396, 8.905, 4.098], [4.297, 9.135, 9.405], [1.954, 0.989, 4.499], [6.455, 3.451, 9.562], [3.675, 3.162, 10.593], [3.636, 7.054, 1.971]]}}, "structure_relaxed_by_dft": {"cubic_cell_side_angstrom": 10.729, "positions_angstrom": {"Al": [[6.567, 0.347, 9.146], [5.911, 8.473, 3.317], [4.454, 7.315, 5.79], [5.27, 6.335, 8.562], [9.446, 2.387, 9.241], [6.801, 10.394, 5.423], [7.182, 7.195, 6.053], [7.958, 2.266, 4.337], [9.118, 1.08, 6.588], [9.054, 8.987, 2.446], [7.506, 4.92, 1.235], [1.162, 3.974, 0.164]], "Hf": [[4.327, 1.443, 7.308], [5.005, 1.389, 3.863], [8.624, 9.237, 8.011], [5.555, 4.896, 4.256], [8.049, 1.416, 1.329], [2.415, 4.045, 3.043], [9.928, 6.798, 0.526], [1.858, 7.116, 9.779], [10.274, 6.885, 4.428], [7.661, 4.004, 6.853], [10.614, 10.214, 0.188], [1.241, 2.845, 8.022], [6.878, 8.244, 0.374]], "O": [[3.668, 5.729, 2.934], [6.791, 0.555, 0.186], [2.559, 8.007, 2.756], [3.841, 5.638, 5.649], [3.218, 6.754, 0.444], [0.58, 3.41, 1.741], [10.168, 9.78, 9.097], [0.25, 4.993, 3.677], [9.051, 2.907, 3.04], [1.685, 2.426, 3.849], [6.666, 5.448, 5.978], [2.887, 3.685, 1.165], [6.845, 1.597, 2.979], [1.736, 0.194, 0.673], [0.094, 6.816, 6.374], [5.536, 7.341, 7.148], [4.048, 0.823, 2.204], [9.51, 1.318, 10.592], [2.911, 8.543, 8.827], [5.787, 2.038, 8.817], [6.568, 3.248, 4.918], [7.199, 9.321, 9.424], [10.095, 7.48, 2.421], [5.707, 10.035, 4.044], [9.404, 10.654, 1.924], [2.451, 3.63, 9.572], [2.442, 1.359, 7.89], [7.869, 0.464, 7.832], [8.229, 0.612, 5.024], [4.957, 10.344, 8.496], [3.315, 1.138, 5.362], [1.829, 4.303, 6.822], [4.202, 3.337, 3.742], [5.748, 7.225, 4.546], [0.899, 5.68, 0.347], [0.928, 8.658, 4.812], [3.449, 8.574, 5.235], [7.339, 8.659, 2.353], [6.382, 4.892, 8.627], [3.573, 5.791, 8.271], [8.475, 6.709, 4.841], [0.765, 8.272, 0.188], [4.116, 9.773, 0.174], [5.062, 3.92, 10.409], [2.267, 10.417, 3.58], [6.532, 5.088, 2.614], [7.368, 3.378, 0.333], [5.084, 7.815, 1.897], [7.322, 8.981, 6.235], [3.767, 1.581, 10.505], [0.462, 0.581, 5.044], [9.257, 5.032, 1.612], [8.966, 8.646, 0.493], [8.846, 2.735, 5.867], [7.679, 6.416, 0.243], [7.935, 3.069, 8.718], [4.305, 3.445, 7.053], [10.26, 1.794, 7.783], [5.707, 0.955, 5.918], [9.382, 4.831, 7.358], [0.031, 3.465, 9.637], [5.26, 7.752, 9.727], [8.447, 7.21, 7.576], [9.416, 9.118, 4.176], [10.574, 6.666, 9.018], [9.877, 10.046, 6.576]], "Si": [[3.35, 0.372, 0.797], [10.117, 4.048, 2.615], [9.866, 6.34, 7.578], [3.373, 4.771, 6.979], [10.49, 9.836, 5.116], [2.397, 8.899, 4.088], [4.289, 9.122, 9.404], [1.946, 1.003, 4.494], [6.455, 3.445, 9.552], [3.678, 3.17, 10.571], [3.63, 7.046, 1.955]]}}, "run_times": ["melt and quench on the learned potential PET-MAD-S 1.6 (with VASP's single points, to correct its pressure), 6 runs (97 to 102 atoms): 6,036 to 8,901 s each on 4 vCPUs (AMD EPYC, Intel Xeon).", "r²SCAN+rVV10 relaxation in VASP, 6 runs (97 to 102 atoms): 302 to 494 s each on 16 vCPUs (AMD EPYC).", "r²SCAN response to a field in VASP, 4 runs (99 to 102 atoms): 877 to 3,135 s each on 16 vCPUs (AMD EPYC, Intel Xeon).", "r²SCAN+rVV10 force constants in VASP, 4 runs (99 to 102 atoms): 742 to 1,096 s each on 16 vCPUs (AMD EPYC, Intel Xeon).", "r²SCAN+rVV10 elastic constants in VASP, 6 runs (97 to 102 atoms): 700 to 2,122 s each on 16 vCPUs (AMD EPYC, Intel Xeon).", "HSE06 levels in VASP, 4 runs (99 to 102 atoms): 126 to 206 s each on 16 vCPUs (AMD EPYC, Intel Xeon).", "r²SCAN optical spectrum in VASP, 4 runs (99 to 102 atoms): 424 to 728 s each on 16 vCPUs (AMD EPYC, Intel Xeon).", "r²SCAN response to a field in VASP (again, by damped steps, as the Born charges had missed their sum rule) (102 atoms): 994 s on 16 vCPUs (Intel Xeon)."]}